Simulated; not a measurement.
{"formula": "MnH2I2", "space_group": "C2/m", "property": "electric field gradients and quadrupole couplings", "method": {"name": "r²SCAN+U+rVV10 (U = 1.7 eV on Mn)", "program": "dft", "known_error": "In our tests on 74 crystals, none a known magnet or with a U, 83 quadrupole couplings lay typically 10% from the measured ones, but small ones can be far off, and in four salts with nearly degenerate d orbitals Fe's Mössbauer splittings were mostly 1.6 to 3 times too large."}, "notes": ["The gradients are for atoms at rest. Vzz is the tensor's principal value of largest size. A coupling is the size of eQVzz/h, for the isotope's tabulated quadrupole moment Q (Stone, IAEA, INDC(NDS)-0833, 2021).", "Spin–orbit coupling is left out, which can move the gradients at and beside I. In our tests it moved some heavy elements' by next to nothing, and Bi's in Bi₂Se₃ by over half.", "The gradients are those of the magnetic state, whose order, uneven filling of the orbitals or slight distortion can give a site a gradient or an asymmetry that the structure's symmetry forbids. Where it makes a site's atoms differ, the largest is given. An NQR line leaves out the hyperfine field of that order, which would split it.", "Our tests had no ²H.", "The remaining notes are on the crystal's structure and ground state.", "In our tests on five chlorides and bromides, the gap in r²SCAN with a U was up to 1.5 eV too narrow.", "With spin–orbit coupling a gap in r²SCAN+U+rVV10 is usually too narrow, so it needn't be nearer the real one than the gap without.", "r²SCAN+U+rVV10 can choose the wrong magnetic order, or give one to a crystal that really has none."], "caution": "The crystal's structure or ground state is in some doubt; see the notes after the results.", "structure": {"cell": {"a": 7.171, "b": 4.147, "c": 8.98, "beta": 90.4}, "sites": [["Mn", "2a", 0, 0, 0], ["H", "4i", 0.0433, 0, 0.5231], ["I", "4i", 0.3319, 0, 0.8142]], "relaxed_in": "r²SCAN+U+rVV10 (U = 1.7 eV on Mn)", "starting_structure": "a calculated one from the Alexandria database"}, "values": {"sites": {"Mn": {"Vzz_1e21_V_per_m2": -0.084, "asymmetry": 0.28, "isotope": "55Mn", "quadrupole_coupling_size_MHz": 0.669, "highest_NQR_line_MHz": 0.198}, "H": {"Vzz_1e21_V_per_m2": 3.25, "asymmetry": 0.0, "isotope": "2H", "quadrupole_coupling_size_MHz": 0.225, "highest_NQR_line_MHz": 0.169}, "I": {"Vzz_1e21_V_per_m2": -4.56, "asymmetry": 0.04, "Vzz_axis": "along c", "isotope": "127I", "quadrupole_coupling_size_MHz": 75.9, "highest_NQR_line_MHz": 22.8}}}, "ground_state": {"method": "r²SCAN+U+rVV10", "program": "dft", "energy_above_hull_meV_per_atom": 15, "magnetic_order": "ferromagnetic", "kind_of_order_is_decided_in_this_method": false}, "notes_on_the_results": {"notes": ["By Löwdin's projections, I's p orbital along the axis of Vzz holds 1.86 electrons, and the two across it 1.83 each on average. These counts move charge from anions to cations, so they compare only between sites with like neighbours, and to about 0.03 electron. In our tests an imbalance of under 0.2 electron followed the gradient poorly.", "The remaining notes are on the crystal's structure and ground state.", "The magnetic order is undecided, since the lowest states are too close to rank with confidence."]}, "run_times": {"this_property": ["r²SCAN+U+rVV10 single point with electric field gradients (5 atoms, 324 k-points, spin-polarised): 19 s on 16 vCPUs (Intel Xeon).", "r²SCAN+U+rVV10 single point (5 atoms, 324 k-points, spin-polarised): 23 s on 16 vCPUs (Intel Xeon).", "Together these used 11 vCPU-minutes."]}}